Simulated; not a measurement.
{"formula": "C6H5Cl2NO", "space_group": "P2_1/c", "property": "effective masses", "method": {"name": "r²SCAN+rVV10 without spin–orbit coupling or phonons, as the bare bands' conductivity masses, averaged over each edge's carriers at 300 K", "program": "The DFT code and BoltzTraP2 26.3.1"}, "notes": ["A carrier's mass is the harmonic mean over directions.", "The distance to the next band is the least at one k-point, among the states within 0.1 eV of the edge.", "A density-of-states mass gives the effective density of states at 300 K, and can lie under the conductivity mass where a band isn't parabolic.", "Values are capped at 50 mₑ. A heavier mass is only rough, and the interpolation's noise can make it far too light.", "Coordinates of k are in the reciprocal axes of the conventional cell.", "The remaining notes are on the crystal's structure and ground state.", "In a crystal of molecules, the gap in r²SCAN+rVV10 was typically 35 to 45% narrower than by G₀W₀ in our tests."], "caution": "Some of these results are doubtful; see the notes after them.", "values": {"electron_mass_mₑ": 2.5, "electron_masses_by_direction_mₑ": {"along b": 1.5, "at 19° from [101]": 1.8, "at 26° from a": "over 50"}, "electron_density_of_states_mass_mₑ": 3.6, "effective_density_of_conduction_states_at_300_K_per_cm3": 1.7e+20, "conduction_bottom_at": "Γ", "distance_to_the_next_conduction_band_eV": 0.0, "hole_mass_mₑ": "over 50", "hole_masses_by_direction_mₑ": {"along a": "over 50", "along b": "over 50", "normal to the ab plane": "over 50"}, "hole_density_of_states_mass_mₑ": 24, "effective_density_of_valence_states_at_300_K_per_cm3": 3e+21, "valence_top_at": "near k = (0.17, 0.36, 0.08)", "distance_to_the_next_valence_band_eV": 0.0}, "structure": {"cell": {"a": 7.193, "b": 4.89, "c": 20.28, "beta": 104.29}, "sites": [["C", "4e", 0.0057, 0.0338, 0.1032], ["C", "4e", 0.0487, 0.7343, 0.3573], ["C", "4e", 0.092, 0.0875, 0.6883], ["C", "4e", 0.2425, 0.7342, 0.8587], ["C", "4e", 0.3153, 0.1073, 0.9364], ["C", "4e", 0.3764, 0.5901, 0.398], ["H", "4e", 0.0877, 0.2228, 0.4648], ["H", "4e", 0.1515, 0.5085, 0.601], ["H", "4e", 0.2859, 0.5773, 0.8278], ["H", "4e", 0.4093, 0.2547, 0.9679], ["H", "4e", 0.4728, 0.1077, 0.1004], ["O", "4e", 0.0572, 0.631, 0.2083], ["N", "4e", 0.1283, 0.1266, 0.935], ["Cl", "4e", 0.2503, 0.5681, 0.0486], ["Cl", "4e", 0.3243, 0.265, 0.2181]], "relaxed_in": "r²SCAN+rVV10", "starting_structure": "a measured one from the Crystallography Open Database"}, "ground_state": {"method": "r²SCAN+rVV10", "program": "dft", "energy_above_hull_meV_per_atom": 239, "magnetic_order": "none"}, "notes_on_the_results": {"notes": ["Electrons, whose edge lies at Γ: 1.54 mₑ along b, 1.83 at 19° from [101] and 57 at 26° from a, with a harmonic mean of 2.47. Their density-of-states mass, with all bands and valleys, is 3.59 mₑ. At the edge's own wavevector, the next band lies 0.18 eV higher. Among the states within 0.1 eV of the edge, that vertical distance falls to zero.", "Holes, whose edge lies at a point near k = (0.17, 0.36, 0.08): 51 mₑ along a, 74 along b and over 4200 normal to the ab plane, with a harmonic mean of 90. Their density-of-states mass, with all bands and valleys, is 24.3 mₑ. At the edge's own wavevector, the next band lies 0.02 eV lower. Among the states within 0.1 eV of the edge, that vertical distance falls to zero.", "HSE06 puts the valence top at zone-boundary point k = (0, 0.5, 0), so the holes' masses may differ from these."], "on_the_method": {"known_error": "We have no test on crystals of molecules or on bands as narrow as its holes', whose masses depend strongly on the functional, and whose real carriers often hop as small polarons."}}, "run_times": {"this_property": ["r²SCAN+rVV10 single point with band energies, 7 runs (60 atoms, 16 k-points): from 5 s (bands at 1 k-point) to 72 s (bands at 136 k-points) on 16 vCPUs, summing to 5.1 min.", "BoltzTraP2, band interpolation and Boltzmann transport (60 atoms, 14 bands, 477 irreducible k-points): 20 s on 4 vCPUs (AMD EPYC).", "Together these used 83 vCPU-minutes."]}}